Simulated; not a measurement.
{"formula": "K4LiCu3F12", "space_group": "Im-3m", "property": "refractive index and optical absorption", "method": {"name": "r²SCAN by independent particles, moved to HSE06's gap, without excitons, local fields, phonons or spin–orbit coupling", "program": "dft", "known_error": "We have no test on magnets, and in our tests on 54 other crystals with direct gaps over 1.2 eV, it missed the refractive index measured below the gap by 3% on average."}, "notes": ["HSE06 can hold up moments and open a false gap in a compound of more than divalent copper that is really a metal.", "The onsets share the error of HSE06's gap. In our tests on 44 magnetic insulators of 3d metals, HSE06 missed the measured gap, mostly an edge of absorption, by 0.7 eV on average, and was usually too wide.", "The remaining notes are on the crystal's structure and ground state.", "r²SCAN can choose the wrong magnetic order, or give one to a crystal that really has none."], "caution": "Some of these results are doubtful; see the notes after them.", "structure": {"cell": {"a": 7.984}, "sites": [["K", "8c", 0.25, 0.25, 0.25], ["Li", "2a", 0, 0, 0], ["Cu", "6b", 0, 0.5, 0.5], ["F", "12d", 0.25, 0, 0.5], ["F", "12e", 0.2629, 0, 0]], "relaxed_in": "r²SCAN", "starting_structure": "a calculated one from the Alexandria database"}, "values": {"refractive_index_at_long_wavelengths": 2.52, "electronic_permittivity": 6.65, "refractive_index_at_589_nm": 0.82, "abbe_number": null, "onset_of_direct_absorption_at_1_per_μm_eV": 1.14, "onset_above_band_gap_eV": 0.0, "onset_of_direct_absorption_at_10_per_μm_eV": 1.18, "direct_absorption_at_589_nm_per_μm": 30, "efficiency_of_an_ideal_solar_cell_0.5_μm_thick_by_direct_absorption_percent": 33.5}, "ground_state": {"method": "r²SCAN", "program": "dft", "energy_above_hull_meV_per_atom": 0, "magnetic_order": "antiferromagnetic", "kind_of_order_is_decided_in_this_method": false}, "notes_on_the_results": {"notes": ["Every transition is moved up by 0.90 eV, which makes the least direct gap 1.14 eV, as in HSE06. That is also its band gap. The calculated cell, of 40 atoms, is nearly 8 copies of a smaller one, whose bands it folds together, so the least direct gap here may be an indirect gap of that smaller cell.", "The transition across r²SCAN's least direct gap is allowed: its Kane energy 2|p|²/m is 1.20 eV, as a mean over polarisations. That is summed over the 2 transitions within about 0.03 eV of the lowest.", "Some polarisation reaches 1 per μm at 1.14 eV, and at 2.02 eV all of them do, a spread of 0.89 eV.", "Up to 8 eV, the mean ε₂, smoothed by 0.1 eV, has peaks of 20 at 1.4 eV, 1.3 at 3.2 eV, 0.77 at 5.0 eV and 0.94 at 6.0 eV.", "Light of 589 nm lies above the direct gap, so the index there is the real part of a complex one, which we haven't tested and which can change fast with the wavelength. The mean index doesn't rise from 656 nm to 486, where it is 1.03 and 0.70, so it has no Abbe number.", "The mean indices, the absorption, its onsets and the efficiency are from n and k averaged over the three principal polarisations, whose permittivities are the eigenvalues of the complex tensor. The electronic permittivity is the mean of those eigenvalues in the static limit, and so needn't be the mean index squared. At 589 nm the three polarisations have indices of 0.28, 0.28 and 1.90, and coefficients 4πk/λ of 43, 43 and 3.8 per μm. The onsets that are given for single polarisations are for linear ones, which needn't be these. Where the polarisations differ much, a real film or powder can be far from their mean, depending on its grains' size and orientation. For the first and second polarisations, ε₁ is negative, and a flat face would reflect 81% of the light, so the coefficient says how fast light dies away inside the crystal, and not how much of a beam is absorbed. Strong transitions at lower photon energies push at least one polarisation's ε₁ near or below zero there. Local fields and those transitions' lifetimes would move and weaken that resonance, so the values at this wavelength are only rough.", "Sunlight (AM1.5G) offers 43.0 mA/cm² above the band gap of 1.14 eV, of which a film 500 nm thick on a mirror, with no reflection at its front, absorbs 43.0. With only the radiative loss of a perfect absorber with that gap, a film's efficiency would be 33.5%. That is as uncertain as the absorption near the edge.", "The shift exceeds the gap that it corrects, so the strength of the absorption near the edge is uncertain. Where that absorption is strong, the index is uncertain too, even at long wavelengths. In a magnet one shift for all transitions is crude, and those within an ion's own shell, which colour many such crystals, are missing. Its magnetic order, with its orbitals, has less symmetry than the given structure, and so adds to any difference between polarisations. Domains, or warmth, would average that part out.", "The order of its spins splits polarisations that the given structure makes alike, so the spread of the onsets is unsure, and the birefringence may owe something to that order.", "The remaining notes are on the crystal's structure and ground state.", "The magnetic order is undecided, since the states that were compared may fill their orbitals differently.", "In its magnetic order, a distortion strains the crystal by up to 1.8% and shifts atoms by up to 0.06 Å, which is averaged out in the structure that is given.", "Without a U, the gap in r²SCAN of a compound with moments on an open d shell can be several times too narrow."]}, "run_times": {"this_property": ["HSE06 single point with band energies (40 atoms, 3×3×3 k-mesh, bands at 5 k-points, spin-polarised): 97 s on 32 vCPUs (Intel Xeon).", "r²SCAN single point with independent-particle optics (40 atoms, 256 k-points, 293 bands, k·p interpolation between the k-points, spin-polarised): 3.4 min on 16 vCPUs (AMD EPYC).", "r²SCAN single point with independent-particle optics (40 atoms, 256 k-points, 1 k-point for the optics, 46 empty bands, spin-polarised): 2.3 min on 16 vCPUs (AMD EPYC).", "Together these used 2.4 vCPU-hours."]}}